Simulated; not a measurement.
{"formula": "Ca3O2(AsO4)", "space_group": "Cmc2_1", "property": "effective masses", "method": {"name": "r²SCAN without spin–orbit coupling or phonons, as the bare bands' conductivity masses, averaged over each edge's carriers at 300 K", "program": "The DFT code and BoltzTraP2 26.3.1", "known_error": "We have no test on magnets or on bands as narrow as its holes', whose masses depend strongly on the functional, and whose real carriers often hop as small polarons."}, "notes": ["A carrier's mass is the harmonic mean over directions.", "The distance to the next band is the least at one k-point, among the states within 0.1 eV of the edge.", "The moments are held in their order, which a real crystal may have lost at 300 K. Another order, even of nearly the same energy, can halve or double a heavy mass.", "Values are capped at 50 mₑ. A heavier mass is only rough, and the interpolation's noise can make it far too light.", "The remaining notes are on the crystal's structure and ground state.", "Where the moments lie on non-metals, the gap in r²SCAN can be far narrower than a hybrid functional's.", "r²SCAN can choose the wrong magnetic order, or give one to a crystal that really has none."], "caution": "Some of these results are doubtful; see the notes after them.", "structure": {"cell": {"a": 9.327, "b": 11.741, "c": 5.156}, "sites": [["Ca", "4a", 0, 0.1008, 0], ["Ca", "8b", 0.195, 0.3931, 0.0358], ["As", "4a", 0, 0.3054, 0.5805], ["O", "4a", 0, 0.2943, 0.2533], ["O", "4a", 0, 0.4415, 0.692], ["O", "8b", 0.1449, 0.2423, 0.7167], ["O", "8b", 0.1625, 0.0104, 0.2698]], "relaxed_in": "r²SCAN", "starting_structure": "a calculated one from the Alexandria database"}, "values": {"electron_mass_mₑ": 3.0, "electron_masses_by_direction_mₑ": {"along c": 1.1, "along a": 40, "along b": 49}, "electron_density_of_states_mass_mₑ": 6.0, "effective_density_of_conduction_states_at_300_K_per_cm3": 3.7e+20, "distance_to_the_next_conduction_band_of_its_spin_eV": 0.0, "hole_mass_mₑ": 4.1, "hole_masses_by_direction_mₑ": {"along c": 1.7, "along a": 6.7, "along b": "over 50"}, "hole_density_of_states_mass_mₑ": 6.4, "effective_density_of_valence_states_at_300_K_per_cm3": 4e+20, "distance_to_the_next_valence_band_of_its_spin_eV": 0.02}, "ground_state": {"method": "r²SCAN", "program": "dft", "energy_above_hull_meV_per_atom": 72, "magnetic_order": "antiferromagnetic"}, "notes_on_the_results": {"notes": ["Holes: 1.74 mₑ along c, 6.66 along a and 180 along b, with a harmonic mean of 4.10. Their density-of-states mass, with all bands and valleys, is 6.37 mₑ. At the edge's own wavevector, the next band of its spin lies 0.09 eV lower. Among the states within 0.1 eV of the edge, that vertical distance falls to about 0.02 eV.", "The gap of these bands, 1.38 eV, is well under HSE06's, 2.46, so their edges may be other states than the real ones, or have other shapes.", "The magnetic cell is twice as large as the crystal's primitive cell. That folds the bands, so the next band can be the same one, brought from another wavevector.", "The remaining notes are on the crystal's structure and ground state.", "In its magnetic order, a distortion strains the crystal by up to 0.4% and shifts atoms by up to 0.06 Å, which is averaged out in the structure that is given."]}, "run_times": {"this_property": ["r²SCAN single point with band energies, 5 runs (40 atoms, 72 k-points, spin-polarised): from 87 s (bands at 33 k-points) to 7.2 min (bands at 320 k-points) on 16 vCPUs (AMD EPYC), summing to 26 min.", "BoltzTraP2, band interpolation and Boltzmann transport (40 atoms, 18 bands, 491 irreducible k-points): 7 s on 4 vCPUs (AMD EPYC).", "Together these used 7.0 vCPU-hours."]}}